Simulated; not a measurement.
{"formula": "Mg3(BO3)F3", "space_group": "P6_3/m", "property": "electric field gradients and quadrupole couplings", "method": {"name": "r²SCAN", "program": "dft", "known_error": "In our tests on 74 crystals, 83 quadrupole couplings of various elements lay typically 10% from the measured ones, and within 25% four times in five, though small ones can be far off."}, "notes": ["The gradients are for atoms at rest. Vzz is the tensor's principal value of largest size. A coupling is the size of eQVzz/h, for the isotope's tabulated quadrupole moment Q (Stone, IAEA, INDC(NDS)-0833, 2021).", "The remaining notes are on the crystal's structure and ground state.", "The gap in r²SCAN is typically 20 to 30% too narrow, by our tests."], "caution": "Some of these results are doubtful; see the notes after them.", "structure": {"cell": {"a": 8.806, "c": 3.088}, "sites": [["Mg", "6h", 0.367, 0.0299, 0.25], ["B", "2c", "1/3", "2/3", 0.25], ["O", "6h", 0.1545, 0.6042, 0.25], ["F", "6h", 0.3, 0.2101, 0.25]], "relaxed_in": "r²SCAN", "starting_structure": "a calculated one from the Materials Project"}, "values": {"sites": {"Mg": {"Vzz_1e21_V_per_m2": 0.82, "asymmetry": 0.35, "isotope": "25Mg", "quadrupole_coupling_size_MHz": 3.93, "highest_NQR_line_MHz": 1.15}, "B": {"Vzz_1e21_V_per_m2": 2.84, "asymmetry": 0.0, "Vzz_axis": "along c", "isotope": "11B", "quadrupole_coupling_size_MHz": 2.79, "highest_NQR_line_MHz": 1.4}, "O": {"Vzz_1e21_V_per_m2": -6.36, "asymmetry": 0.91, "isotope": "17O", "quadrupole_coupling_size_MHz": 3.94, "highest_NQR_line_MHz": 1.06}, "F": {"Vzz_1e21_V_per_m2": -4.27, "asymmetry": 0.07}}}, "ground_state": {"method": "r²SCAN", "program": "dft", "energy_above_hull_meV_per_atom": 0, "magnetic_order": "none"}, "notes_on_the_results": {"notes": ["By Löwdin's projections, B's p orbital along the axis of Vzz holds 0.53 electrons, and the two across it 0.64 each on average. These counts move charge from anions to cations, so they compare only between sites with like neighbours, and to about 0.03 electron. In our tests an imbalance of under 0.2 electron followed the gradient poorly.", "Where the asymmetry is near 1, Vzz's sign and axis say little."]}, "run_times": {"this_property": ["r²SCAN single point with electric field gradients (20 atoms, 300 k-points): 12 s on 4 vCPUs (AMD EPYC).", "r²SCAN single point (20 atoms, 300 k-points): 18 s on 4 vCPUs (AMD EPYC).", "Together these used 2.0 vCPU-minutes."]}}